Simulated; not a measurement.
{"series": "S in place of Sc at the grain boundaries of Al3Sc (L12)", "what_changes": "the boundary", "about": "These values are gathered from the members' own records, and the series may have further members that aren't given here. A pair of members is compared in the methods that have both. The methods disagree on it if two put it in opposite orders, each by more than any stated margin, and it's otherwise too close to tell if one is within that margin. Signs are counted likewise. A percentage is null where the mean size is within the margin. Agreement between methods doesn't show that they're right.", "quantities": [{"quantity": "segregation energy, in eV: the guest's lowest form at the boundary less its lowest in the bulk, so negative where it's bound", "methods_and_checks": ["r²SCAN relaxations, from a learned potential's search, with the other methods as single points on those structures, scaled to their own lattices. They're at 0 K, with one guest in a small periodic cell. A guest is kept to its named sort of site, in the bulk too, though it may prefer another. In our tests on 6 cases in conducting compounds, twice the area moved the lowest segregation energy by 0.03 eV on average (3% of the mean size, and at most 0.05 eV), and the change in the work of separation by 0.02 eV on average (2% of the mean size, and at most 0.03 eV). Harder searches on other potentials found a form over 0.05 eV lower, in the bulk or at the boundary, in 1 of 20 random cases, and on the faces in 1 of 20. The wider cells were of NiAl, RuAl and TiN, the searches were in those, ZrN and TaN, and neither had a silicide or an antisite. Too few measurements could be compared to pass or fail our segregation energies in conducting compounds. Against the only one, a loosely measured free energy in NiAl, r²SCAN bound the guest too strongly, by 438% of the measured size."], "members": [{"member": "Σ11 (113)[1-10] symmetric tilt boundary", "r²SCAN": -1.66, "PBEsol": -1.41, "RPBE": -1.43}, {"member": "Σ5 (210)[001] symmetric tilt boundary", "r²SCAN": -1.31, "PBEsol": -1.28, "RPBE": -1.16}, {"member": "Σ3 (112)[1-10] symmetric tilt boundary", "r²SCAN": -1.98, "PBEsol": -1.87, "RPBE": -1.68}, {"member": "Σ5 (310)[001] symmetric tilt boundary", "r²SCAN": -1.74, "PBEsol": -1.64, "RPBE": -1.52}], "agreement": {"margin": 0.05, "all methods": {"on_each_member's_sign": {"agree": 4, "disagree": 0}, "on_each_pair's_order": {"agree": 6, "disagree": 0}}, "PBEsol against r²SCAN": {"on_each_member's_sign": {"agree": 4, "disagree": 0}, "on_each_pair's_order": {"agree": 6, "disagree": 0}, "mean_difference": 0.122, "mean_absolute_difference_as_percent_of_the_mean_size": 7.3, "mean_absolute_difference_in_changes_between_members_as_percent_of_their_mean_size": 32.1}, "RPBE against r²SCAN": {"on_each_member's_sign": {"agree": 4, "disagree": 0}, "on_each_pair's_order": {"agree": 6, "disagree": 0}, "mean_difference": 0.225, "mean_absolute_difference_as_percent_of_the_mean_size": 13.5, "mean_absolute_difference_in_changes_between_members_as_percent_of_their_mean_size": 22.0}}}, {"quantity": "change in the ideal work of separation, in eV for each guest, when the boundary is parted into two free faces, with the guest in its lowest form on or just under either face", "methods_and_checks": ["r²SCAN relaxations, from a learned potential's search, with the other methods as single points on those structures, scaled to their own lattices. They're at 0 K, with one guest in a small periodic cell. A guest is kept to its named sort of site, in the bulk too, though it may prefer another. In our tests on 6 cases in conducting compounds, twice the area moved the lowest segregation energy by 0.03 eV on average (3% of the mean size, and at most 0.05 eV), and the change in the work of separation by 0.02 eV on average (2% of the mean size, and at most 0.03 eV). Harder searches on other potentials found a form over 0.05 eV lower, in the bulk or at the boundary, in 1 of 20 random cases, and on the faces in 1 of 20. The wider cells were of NiAl, RuAl and TiN, the searches were in those, ZrN and TaN, and neither had a silicide or an antisite. Too few measurements could be compared to pass or fail our changes to cohesion in conducting compounds. r²SCAN had the right sign for 0 of 2 guests that mechanical tests find to strengthen NiAl's boundaries, or for 2 of 2 with the guest left where the cut finds it. No other compound was checked."], "members": [{"member": "Σ11 (113)[1-10] symmetric tilt boundary", "r²SCAN": -1.91, "PBEsol": -1.77, "RPBE": -1.8}, {"member": "Σ5 (210)[001] symmetric tilt boundary", "r²SCAN": -1.94, "PBEsol": -1.59, "RPBE": -1.8}, {"member": "Σ3 (112)[1-10] symmetric tilt boundary", "note": "In r²SCAN, on the faces, the cell without the guest is magnetic, which may be an artefact. ", "r²SCAN": -1.78, "PBEsol": -1.59, "RPBE": -1.65}, {"member": "Σ5 (310)[001] symmetric tilt boundary", "r²SCAN": -2.04, "PBEsol": -1.67, "RPBE": -2.01}], "agreement": {"margin": 0.05, "all methods": {"on_each_member's_sign": {"agree": 4, "disagree": 0}, "on_each_pair's_order": {"agree": 3, "disagree": 1, "too_close_to_tell": 2}}, "PBEsol against r²SCAN": {"on_each_member's_sign": {"agree": 4, "disagree": 0}, "on_each_pair's_order": {"agree": 3, "disagree": 1, "too_close_to_tell": 2}, "mean_difference": 0.262, "mean_absolute_difference_as_percent_of_the_mean_size": 13.7, "mean_absolute_difference_in_changes_between_members_as_percent_of_their_mean_size": 104.9}, "RPBE against r²SCAN": {"on_each_member's_sign": {"agree": 4, "disagree": 0}, "on_each_pair's_order": {"agree": 5, "disagree": 0, "too_close_to_tell": 1}, "mean_difference": 0.103, "mean_absolute_difference_as_percent_of_the_mean_size": 5.3, "mean_absolute_difference_in_changes_between_members_as_percent_of_their_mean_size": 43.2}}}]}